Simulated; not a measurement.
{"formula": "LaY2ScSe6", "space_group": "R3", "property": "Raman spectrum", "method": {"name": "harmonic modes at Γ, from force constants by displacements in r²SCAN+rVV10, and Born charges and Raman tensors by perturbation theory in r²SCAN, with Placzek's formula for a powder's areas at 532 nm and 300 K, off resonance", "program": "The DFT code, with our own scripts for the modes, their symmetries and their areas", "known_error": "In our tests on 40 insulators, half of 110 measured Raman lines were met within 1.4%, and nine in ten within 7%; the line of largest area was the one that is measured strongest in 8 of 10 crystals (whose spectra we took from memory), and no efficiency was set against a measured one."}, "notes": ["Strongest means of largest area. Widths aren't calculated, and a narrow line may stand taller.", "Only a few kinds of bond are examined in naming a mode's motion, so it may also stretch others.", "Stability away from Γ wasn't calculated.", "The remaining notes are on the crystal's structure and ground state.", "The gap in r²SCAN+rVV10 is typically 20 to 30% too narrow, by our tests."], "caution": "Some of these results are doubtful; see the notes after them.", "values": {"lines_allowed_by_symmetry": 18, "strongest_line_cm-1": 79, "strongest_line_percent_of_area": 25, "strongest_line_efficiency_1e-9_per_cm_per_sr": 750, "total_efficiency_1e-9_per_cm_per_sr": 3000, "lines": [{"frequency_cm-1": 58, "symmetry": "A", "area_percent_of_strongest": 14, "kinetic_energy_and_motion": "Se 58%, La 25%"}, {"frequency_cm-1": 79, "symmetry": "E", "area_percent_of_strongest": 100, "kinetic_energy_and_motion": "Se 79%"}, {"frequency_cm-1": 87, "symmetry": "E", "area_percent_of_strongest": 21, "kinetic_energy_and_motion": "Se 63%, La 27%"}, {"frequency_cm-1": 93, "symmetry": "E", "area_percent_of_strongest": 8, "kinetic_energy_and_motion": "Se 57%, Y 32%"}, {"frequency_cm-1": 99, "symmetry": "A", "area_percent_of_strongest": 11, "kinetic_energy_and_motion": "Se 76%, La 19%"}, {"frequency_cm-1": 101, "symmetry": "A", "area_percent_of_strongest": 25, "kinetic_energy_and_motion": "Se 46%, Y 39%"}, {"frequency_cm-1": 127, "symmetry": "E", "area_percent_of_strongest": 16, "kinetic_energy_and_motion": "Se 64%, Y 21%"}, {"frequency_cm-1": 137, "symmetry": "A", "area_percent_of_strongest": 3, "kinetic_energy_and_motion": "Se 49%, Y 31%"}, {"frequency_cm-1": 142, "symmetry": "E", "area_percent_of_strongest": 50, "kinetic_energy_and_motion": "Se 83%, Y 15%; stretches Y–Se"}, {"frequency_cm-1": 160, "symmetry": "A", "area_percent_of_strongest": 2, "kinetic_energy_and_motion": "Se 54%, Y 29%; stretches Y–Se"}, {"frequency_cm-1": 163, "symmetry": "E", "area_percent_of_strongest": 6, "kinetic_energy_and_motion": "Se 65%, La 20%"}, {"frequency_cm-1": 172, "symmetry": "A", "area_percent_of_strongest": 10, "kinetic_energy_and_motion": "Se 77%, Y 16%; stretches Y–Se"}, {"frequency_cm-1": 176, "symmetry": "E", "area_percent_of_strongest": 17, "kinetic_energy_and_motion": "Se 52%, Y 42%; stretches Y–Se"}, {"frequency_cm-1": 189, "symmetry": "A", "area_percent_of_strongest": 5, "kinetic_energy_and_motion": "Se 86%; stretches Y–Se"}, {"frequency_cm-1": 193, "symmetry": "E", "area_percent_of_strongest": 27, "kinetic_energy_and_motion": "Se 60%, Y 22%; stretches Y–Se"}, {"frequency_cm-1": 202, "symmetry": "A", "area_percent_of_strongest": 11, "kinetic_energy_and_motion": "Se 90%; stretches Y–Se"}, {"frequency_cm-1": 203, "symmetry": "E", "area_percent_of_strongest": 62, "kinetic_energy_and_motion": "Sc 61%, Se 20%, Y 17%; stretches Sc–Se"}, {"frequency_cm-1": 225, "symmetry": "A", "area_percent_of_strongest": 8, "kinetic_energy_and_motion": "Sc 64%, Y 25%; stretches Sc–Se"}], "optical_modes_by_where_symmetry_allows_them": {"Raman and infrared": "9A + 9E"}, "mean_electronic_permittivity": 6.79}, "structure": {"cell": {"a": 7.167, "c": 19.195}, "sites": [["La", "3a", 0, 0, 0], ["Y", "3a", 0, 0, 0.2009], ["Y", "3a", 0, 0, 0.7089], ["Sc", "3a", 0, 0, 0.5116], ["Se", "9b", 0.0081, 0.3584, 0.7744], ["Se", "9b", 0.055, 0.6898, 0.2715]], "relaxed_in": "r²SCAN+rVV10", "starting_structure": "a calculated one from the Alexandria database"}, "ground_state": {"method": "r²SCAN+rVV10", "program": "dft", "energy_above_hull_meV_per_atom": 90, "magnetic_order": "none"}, "notes_on_the_results": {"notes": ["For the three strongest lines, the sites with at least 15% of the kinetic energy are: Se1 (56%) and Se2 (23%) in the E line at 79 cm⁻¹; Sc (61%) in the E line at 203 cm⁻¹; Se1 (47%) and Se2 (36%) in the E line at 142 cm⁻¹. An element's sites are numbered in the structure's order.", "With a least direct gap of only 2.32 eV in r²SCAN+rVV10, the Raman strengths are rough, and in our test a gap of 1.2 eV gave ZnO the wrong strongest line. They grow fast as a gap narrows, so any error in the gap shows in them, and a laser of 2.33 eV that is near the real gap, or above it, gives other strengths, by resonance.", "Polar modes are given at their transverse frequencies, with only the Raman area that is scattered within about 15 cm⁻¹ of those. Their longitudinal and oblique waves scatter at other frequencies, up to 268 cm⁻¹, and are left out of the lines, the total and the shares."]}, "run_times": {"this_property": ["r²SCAN+rVV10 finite-difference Γ-point phonons with their ground state (10 atoms, 4×4×4 k-mesh): 2.6 min on 16 vCPUs (Intel Xeon).", "r²SCAN DFPT permittivity and Born charges with their ground state (10 atoms, 4×4×4 k-mesh, further k-points of its own for the field's response): 13 s on 16 vCPUs (AMD EPYC).", "r²SCAN DFPT Raman tensors and χ⁽²⁾ with their ground state (10 atoms, 4×4×4 k-mesh, further k-points of its own for the field's response): 3.0 min on 16 vCPUs (Intel Xeon).", "Together these used 93 vCPU-minutes."]}}